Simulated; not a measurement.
{"formula": "Zr2AuC", "space_group": "Cmcm", "property": "electric field gradients and quadrupole couplings", "method": {"name": "r²SCAN", "program": "dft", "known_error": "These runs use's own PAW data, which differ from the ground state's."}, "notes": ["The gradients are for atoms at rest. Vzz is the tensor's principal value of largest size. A coupling is the size of eQVzz/h, for the isotope's tabulated quadrupole moment Q (Stone, IAEA, INDC(NDS)-0833, 2021). A site's number counts its element's sites in the structure's order.", "Spin–orbit coupling is left out, which can move the gradients at and beside Au. In our tests it moved some heavy elements' by next to nothing, and Bi's in Bi₂Se₃ by over half."], "caution": "Some of these results are doubtful; see the notes after them.", "values": {"sites": {"Zr1": {"Vzz_1e21_V_per_m2": 7.79, "asymmetry": 0.32, "isotope": "91Zr", "quadrupole_coupling_size_MHz": 33.1, "highest_NQR_line_MHz": 9.75}, "Zr2": {"Vzz_1e21_V_per_m2": -5.61, "asymmetry": 0.7, "isotope": "91Zr", "quadrupole_coupling_size_MHz": 23.9, "highest_NQR_line_MHz": 6.65}, "Au": {"Vzz_1e21_V_per_m2": 19.6, "asymmetry": 0.32, "Vzz_axis": "along a", "isotope": "197Au", "quadrupole_coupling_size_MHz": 260, "highest_NQR_line_MHz": 132}, "C": {"Vzz_1e21_V_per_m2": 0.48, "asymmetry": 0.27}}}, "structure": {"cell": {"a": 3.277, "b": 17.309, "c": 4.698}, "sites": [["Zr", "4c", 0, 0.1034, 0.25], ["Zr", "4c", 0, 0.2891, 0.25], ["Au", "4c", 0, 0.4555, 0.25], ["C", "4c", 0, 0.6962, 0.25]], "relaxed_in": "r²SCAN", "starting_structure": "a calculated one from the Open Quantum Materials Database"}, "ground_state": {"method": "r²SCAN", "program": "dft", "energy_above_hull_meV_per_atom": 0, "magnetic_order": "none"}, "notes_on_the_results": {"notes": ["By Löwdin's projections in the DFT code, Au's d orbitals hold 9.59 electrons, and dxy + dx²−y² − (dxz + dyz)/2 − dz² is −0.05, with z along the axis of Vzz. These counts move charge from anions to cations, so they compare only between sites with like neighbours, and to about 0.03 electron. A positive imbalance makes Vzz more positive, but uneven p orbitals, which aren't counted, often outweigh it.", "The gradient at Au is less sure than the known error says. Those of linear gold(I) were 11 to 38% too small, and those of square-planar gold(III) up to 1.9 mm/s off, most of all where the measured one is near zero.", "At Zr1, Zr2 and C, a coarser mesh of k-points may change the gradient by up to a quarter, or by 0.04 × 10²¹ V/m² where it is small."]}, "run_times": {"this_property": ["r²SCAN single point with electric field gradients (8 atoms, 3,000 k-points): 3.8 min on 4 vCPUs (Intel Xeon).", "r²SCAN single point with electric field gradients on a coarser k-mesh as a check (8 atoms, 1,440 k-points): 65 s on 4 vCPUs (Intel Xeon).", "r²SCAN single point (8 atoms, 630 k-points): 27 s on 4 vCPUs (AMD EPYC).", "Together these used 21 vCPU-minutes."]}}